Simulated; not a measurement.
{"formula": "BaGdCuTe3", "space_group": "Cmcm", "property": "lattice thermal conductivity", "of": {"temperature_K": 600}, "method": {"name": "the phonons' Boltzmann equation with three-phonon, four-phonon and isotope scattering but none by spins, and wave-like tunnelling between branches, on forces from r²SCAN+rVV10", "program": "The DFT code, phono3py 4.13 and FourPhonon 1.3, with our own scripts for the force constants", "known_error": "In our test of r²SCAN near 300 K on 7 crystals with such strongly damped phonons, it was typically a factor of 1.4 from the measured value, and mostly too low. None of those was a metal or a magnet, or held hydrogen."}, "notes": ["The crystal is taken as perfectly ordered, and any mixing of its elements on one kind of site, as in a solid solution, would usually lower the conductivity, and greatly if their masses differ widely.", "The conductivity is a mean over directions, for the perfect lattice as it is at 0 K, whether or not that survives to this temperature.", "The force constants were fitted to the forces in 118 randomly displaced supercells, with Born charges found by perturbation theory with PBEsol, on the crystal as relaxed in that.", "The forces are those of the antiferromagnetic state that was calculated, at 0 K. Heat that the spins carry is left out, and so is their scattering of phonons. That scattering would lower the lattice's part, above all where the spins are disordered. In our test at 300 K, MnF₂, MnO and MnTe, and NiO and Fe₂O₃ with a U, came out at 0.7 to 1.4 times their measured conductivities, but Cr₂O₃ at 3.4 times.", "The strongest bonds set the cubic forces' share, which says little of a loosely held atom.", "The carriers' medians are weighted by the heat that each mode carries, and that of the free path needn't be the product of the other two. These medians follow whichever modes still carry the heat, so more scattering can raise them.", "The carriers' speed along a direction is only its part that way, and the figures that name no direction are of the mean.", "Branches are counted from the lowest at each wavevector.", "The phonons' mesh has 750 wavevectors, and a listed mode's share of the heat is that of all its equivalent wavevectors together. The modes nearest Γ also stand for the longer waves that the mesh misses, so their shares, and those of the lowest frequencies, depend on the mesh. The four-phonon rates are sampled at random, so the lifetime and share of a mode that is scattered mostly that way can be far off.", "Tunnelling between branches is in the conductivity, and is left out of the shares of the heat and of the medians.", "An element's sites are numbered in the order in which the structure lists them.", "The heat capacity and the diffusivity too are the vibrations' alone.", "Wavevectors q are in the reciprocal axes of the conventional cell. After ≡ comes the shortest equivalent one.", "The values leave out spin–orbit coupling.", "The remaining notes are on the crystal's structure and ground state.", "Without spin–orbit coupling, a narrow gap in r²SCAN+rVV10 of a compound of Sb, Te, Hg or Tl can be too wide as well as too narrow.", "With spin–orbit coupling a gap in r²SCAN+rVV10 is usually too narrow, so it needn't be nearer the real one than the gap without.", "r²SCAN+rVV10 can choose the wrong magnetic order, or give one to a crystal that really has none."], "caution": "Some of these results are doubtful; see the notes after them.", "values": {"conductivity_W_per_m_K": 0.79, "conductivity_by_axis_W_per_m_K": {"a": 1.2, "b": 0.51, "c": 0.67}, "isotopically_pure_conductivity_W_per_m_K": 0.79, "conductivity_in_100_nm_grains_W_per_m_K": 0.69, "conductivity_by_axis_within_one_100_nm_grain_W_per_m_K": {"a": 1.0, "b": 0.42, "c": 0.63}, "frequency_below_which_heat_is_carried_in_100_nm_grains_cm-1": {"50%": 38, "90%": 95}, "percent_of_heat_by_the_lowest_three_branches_in_100_nm_grains": 58, "lattice_thermal_diffusivity_mm2_per_s": 0.6, "isochoric_heat_capacity_MJ_per_m3_K": 1.32, "heat_carriers": {"median_free_path_nm": 7.7, "median_speed_km_per_s": 1.6, "median_lifetime_ps": 4.9, "percent_of_heat_capacity_that_carries_half_the_heat": 1.8}, "heat_carriers_along_the_best_direction": {"median_speed_km_per_s": 1.4, "median_lifetime_ps": 4.9, "percent_of_heat_capacity_that_carries_half_the_heat": 1.2}, "heat_carriers_along_the_worst_direction": {"median_speed_km_per_s": 1.4, "median_lifetime_ps": 11, "percent_of_heat_capacity_that_carries_half_the_heat": 0.19}, "frequency_below_which_heat_is_carried_cm-1": {"50%": 34, "90%": 90}, "percent_of_heat_by_frequency_cm-1": {"0 to 20": 24, "20 to 40": 36, "40 to 60": 19, "60 to 80": 8, "80 to 100": 6, "100 to 120": 4, "over 120": 3}, "percent_of_heat_by_branch": {"1": 19, "2": 23, "3": 21, "4": 5, "5": 5, "6": 2, "7 to 36": 25}, "modes_that_carry_the_most_heat": [{"branch": 3, "at": "q = (0, 1/5, 0)", "equivalent_wavevectors": 2, "frequency_cm-1": 13, "speed_km_per_s": 2.9, "lifetime_ps": 52, "percent_of_heat": 3.2}, {"branch": 3, "at": "q = (1/15, 0, 0)", "equivalent_wavevectors": 2, "frequency_cm-1": 18, "speed_km_per_s": 3.5, "lifetime_ps": 30, "percent_of_heat": 3.1}, {"branch": 2, "at": "q = (1/15, 1/5, 0)", "equivalent_wavevectors": 4, "frequency_cm-1": 12, "speed_km_per_s": 1.7, "lifetime_ps": 67, "percent_of_heat": 2.8}, {"branch": 3, "at": "q = (1/15, 1/5, 0)", "equivalent_wavevectors": 4, "frequency_cm-1": 24, "speed_km_per_s": 3.5, "lifetime_ps": 11, "percent_of_heat": 1.9}, {"branch": 3, "at": "q = (1/15, 1/5, 1/5)", "equivalent_wavevectors": 8, "frequency_cm-1": 28, "speed_km_per_s": 2.9, "lifetime_ps": 6.4, "percent_of_heat": 1.5}, {"branch": 3, "at": "q = (1/15, 0, 1/5)", "equivalent_wavevectors": 4, "frequency_cm-1": 25, "speed_km_per_s": 3.0, "lifetime_ps": 9.7, "percent_of_heat": 1.5}, {"branch": 1, "at": "q = (0, 1/5, 1/5)", "equivalent_wavevectors": 4, "frequency_cm-1": 12, "speed_km_per_s": 1.8, "lifetime_ps": 25, "percent_of_heat": 1.2}, {"branch": 2, "at": "q = (1/15, 2/5, 0)", "equivalent_wavevectors": 4, "frequency_cm-1": 18, "speed_km_per_s": 1.9, "lifetime_ps": 26, "percent_of_heat": 1.1}], "heat_capacity_weighted_anharmonic_linewidth_percent_of_frequency": 6.3, "that_linewidth_without_four_phonon_scattering_percent": 3.3, "cubic_forces_at_classical_thermal_displacements_percent_of_harmonic": 30, "four_phonon_percent_of_heat_carrying_phonons_scattering": 22, "tunnelling_percent_of_conductivity": 22}, "structure": {"cell": {"a": 4.427, "b": 14.799, "c": 11.428}, "sites": [["Ba", "4c", 0, 0.2513, 0.25], ["Gd", "4a", 0, 0, 0], ["Cu", "4c", 0, 0.5331, 0.25], ["Te", "4c", 0, 0.9306, 0.25], ["Te", "8f", 0, 0.3618, 0.5633]], "relaxed_in": "r²SCAN+rVV10", "starting_structure": "a calculated one from the Materials Project"}, "ground_state": {"method": "r²SCAN+rVV10", "program": "dft", "energy_above_hull_meV_per_atom": 0, "magnetic_order": "antiferromagnetic", "kind_of_order_is_decided_in_this_method": false}, "notes_on_the_results": {"notes": ["The conductivity would be 27% higher without four-phonon scattering, and 2% lower in the relaxation-time approximation.", "Our own correction for the longest sound waves, which phono3py's mesh samples poorly, gives 7% of the conductivity.", "The grains' walls are taken to scatter every phonon. The conductivity in grains includes 0.17 W/(m K) of tunnelling, which was calculated again with the walls' scattering added to the modes' widths. The values by axis within one grain include tunnelling.", "Tunnelling isn't calculated again for the mean values without four-phonon scattering and with one isotope of each element, but is held at 0.17 W/(m K).", "By the fitted force constants, the lowest optical mode at Γ is 33 cm⁻¹, with 43% of its kinetic energy on Te (30% on Te2 and 12% on Te1), 32% on Gd and 25% on Ba; and the lowest mode of the waves that double the cell, at the zone-boundary point q = (1, 0, 0) ≡ (0, 1, 0), is 11 cm⁻¹, moving the atoms mostly along c, with 45% of its kinetic energy on Te (31% on Te2 and 14% on Te1), 29% on Gd and 24% on Ba. Under 40 cm⁻¹ the fit can be off by tens of cm⁻¹, and can hide a weak instability. A mode can be low because its atoms are heavy, so these shares needn't show which atom is held most loosely.", "At 600 K its phonons are strongly damped. Heat then also shifts their frequencies, which is left out, and can change the value by a third or more.", "A separate calculation of its harmonic spectrum, by frozen waves, found no imaginary mode at its own wavevectors.", "The remaining notes are on the crystal's structure and ground state.", "The magnetic order is undecided, since the lowest states are too close to rank with confidence.", "The gap depends on the order: in r²SCAN+rVV10 and on the same k-points, another state, with a net moment of 7.0 μB per formula unit, has a gap that is 0.20 eV narrower."]}, "run_times": {"this_property": ["Drawing of randomly displaced supercells: 1 s on 4 vCPUs (Intel Xeon).", "r²SCAN+rVV10 single point, 56 runs (spin-polarised): from 27 s (48 atoms, 4 k-points) to 2.4 min (60 atoms, 12 k-points) on 16 vCPUs, summing to 54 min.", "r²SCAN+rVV10 single point, 50 runs (spin-polarised): from 53 s (36 atoms, 8 k-points) to 11 min (60 atoms, 4 k-points) on 4 vCPUs, summing to 2.3 h.", "r²SCAN+rVV10 single point, 16 runs (spin-polarised): from 4 s (36 atoms, 2×2×2 k-mesh) to 5 s (60 atoms, 2×2×2 k-mesh) on one H100 GPU, summing to 72 s.", "PBEsol single point (12 atoms, 24 k-points, spin-polarised): 8 s on 4 vCPUs (AMD EPYC 9R45).", "PBEsol single point, 2 runs (12 atoms, spin-polarised): 16 s (120 k-points) and 20 s (160 k-points) on 16 vCPUs (AMD EPYC).", "PBEsol relaxation (12 atoms, 81 k-points, spin-polarised, 5 steps): 20 s on 16 vCPUs (AMD EPYC).", "PBEsol single point with band energies (12 atoms, 120 k-points, bands at 111 k-points, spin-polarised): 22 s on 16 vCPUs (AMD EPYC).", "PBEsol single point with band energies (12 atoms, 120 k-points, bands at 10 k-points, spin-polarised): 43 s on 4 vCPUs (Intel Xeon Platinum 8488C).", "PBEsol DFPT permittivity and Born charges with their ground state (12 atoms, 120 k-points, 864-point k-mesh for the field's response in a reduced basis, spin-polarised): 26 min on 32 vCPUs (Intel Xeon).", "phono3py and FourPhonon, phonon Boltzmann transport with three-phonon scattering and randomly sampled four-phonon processes, after a fit of force constants to given forces (12 atoms, 750 three-phonon q-points): 4.1 min on 16 vCPUs (AMD EPYC).", "Together these used 39 vCPU-hours and 72 s of an H100."]}}